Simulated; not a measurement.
{"formula": "Ba2CaBi2", "space_group": "Cmc2_1", "property": "point defect", "of": {"defect": "La on Ca's site"}, "method": {"name": "HSE06 supercell at one k-point, with the atoms held where r²SCAN+rVV10 left them after a search in PBEsol, and corrected for its size", "program": "VASP 6.6.1, with our DFT code for the band gap and the permittivities, and pydefect 0.10.1 for the correction"}, "notes": ["Charges from +1 to −3 were calculated, in a supercell of 50 atoms whose images lie 13.2 Å apart. There, at one mean-value k-point, away from Γ, VASP relaxed 20 defect structures with PBEsol, and then, with r²SCAN+rVV10, the best at each charge that the defect held. A relaxation stops, often at its first step in the second functional, once it is predicted to gain under 4 meV more in the first or 8 meV in the second, and that gain is counted. One that runs out of steps may have up to 50 meV left. The size correction (after Kumagai and Oba) uses a static permittivity of 14.4 to 15.3 by axis.", "Only the nearest neighbours are listed, so longer bonds may be left out.", "A shallow level's depth isn't the hybrid's own, since the model takes its mass and permittivity from the study in r²SCAN.", "The remaining notes are on the crystal's structure and ground state.", "Without spin–orbit coupling, the gap in r²SCAN+rVV10 of a compound of Pb, Bi or Po can be far wider than the real one, as it is in PbTe and Bi₂Te₃.", "With spin–orbit coupling a gap in r²SCAN+rVV10 is usually too narrow, so it needn't be nearer the real one than the gap without."], "caution": "Some of these results are doubtful; see the notes after them.", "structure": {"cell": {"a": 5.169, "b": 19.292, "c": 8.694}, "sites": [["Ba", "4a", 0, 0.0361, 0], ["Ba", "4a", 0, 0.2018, 0.3338], ["Ca", "4a", 0, 0.404, 0.1521], ["Bi", "4a", 0, 0.1762, 0.7428], ["Bi", "4a", 0, 0.438, 0.7903]], "relaxed_in": "r²SCAN+rVV10", "starting_structure": "a calculated one from the Alexandria database"}, "values": {"host_band_gap_eV": 1.36, "stable_charges": [1, 0], "transition_levels": [{"charges": "+1/0", "above_valence_band_eV": 1.34, "below_conduction_band_eV": 0.02, "kind": "shallow donor"}]}, "ground_state": {"method": "r²SCAN+rVV10", "program": "our DFT code", "energy_above_hull_meV_per_atom": 1, "magnetic_order": "none"}, "notes_on_the_results": {"notes": ["VASP then ran HSE06 on three of the defect's structures and on the perfect cell, with the atoms held. Those are the states that were stable in r²SCAN or might become so, with any other spin that lay lowest in PBEsol but that neither of the two could hold, and the hybrid hasn't tested any other charge. The valence-band top is the perfect cell's highest level, moved by r²SCAN's step from its k-point to the true top, and the gap of 1.4 eV is HSE06's by our DFT code. These values leave out spin–orbit coupling, which narrows the ground state's gap by 0.37 eV.", "As the Fermi level rises through the gap, the defect's charge goes from +1 to 0. (+1/0) is shallow: no deeper state of its electron was found, and a hydrogen-like model with a calculated band mass of 0.35 free-electron masses binds it by roughly 0.022 eV. No negative state was found to be stable in the gap (though the crossing (+1/−1) lies only 0.20 eV inside the conduction band).", "Counting from the valence-band top, the study from r²SCAN+rVV10's energies, in the same gap, has (+1/0) shallow, about 0.022 eV from the conduction-band bottom by a hydrogen-like model.", "At a charge of +1, it has 4 Bi at 3.15 to 3.24 Å, where Ca had 4 Bi at 3.11 to 3.28 Å.", "Where La has a partly filled d or f shell, its levels are less sure, since its structures and spins come from semilocal functionals, and a hybrid too can misplace such a shell. At a charge of −1 the extra electrons spread widely from each of the search's usual starting structures that settled in PBEsol, whose conduction band lies too low. So four distorted starting structures were relaxed again at a k-point where that band lies 0.19 eV higher. None gave a settled structure with those electrons localised in the gap. A DX centre isn't ruled out."], "on_the_method": {"known_error": "Twenty donors' levels were 0.13 eV from measured ones on average, but the eight deeper than 0.1 eV were 0.3 off and the worst 1.2."}}, "run_times": {"this_property": ["Our DFT code, r²SCAN single point, 2 runs (10 atoms): 14 s (24 k-points) and 33 s (120 k-points) on 4 vCPUs (AMD EPYC).", "Our DFT code, r²SCAN single point with band energies, 2 runs (10 atoms, 24 k-points): 16 s (bands at 8 k-points) and 36 s (bands at 49 k-points) on 4 vCPUs (AMD EPYC).", "Our DFT code, HSE06 single point with band energies (10 atoms, 48 k-points, bands at 1 k-point): 1.8 min on 32 vCPUs (AMD EPYC).", "Our DFT code, r²SCAN single point with band energies (10 atoms, 48 k-points, bands at 4 k-points): 19 s on 4 vCPUs (AMD EPYC).", "Our DFT code, r²SCAN DFPT Γ-point phonons, permittivity and Born charges with their ground state (10 atoms, 48 k-points, 324-point k-mesh for the density and further k-points of its own for the field's response): 2.6 min on 16 vCPUs (AMD EPYC).", "pydefect, finite-size charge corrections, 24 runs: 2 to 4 s each on 4 vCPUs, summing to 55 s.", "Its runs, timed or not, include those on the perfect crystal, and the semilocal search for the defect's structures."]}}